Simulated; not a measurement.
{"formula": "Ca3Au2Sn4", "space_group": "C2/m", "property": "Mössbauer parameters", "of": {"nucleus": "197Au"}, "method": {"name": "r²SCAN", "program": "dft", "known_error": "Those of linear gold(I) were 11 to 38% too small, and those of square-planar gold(III) up to 1.9 mm/s off, most of all where the measured one is near zero."}, "notes": ["Spin–orbit coupling is left out, which can move the gradients at and beside Au and Sn. In our tests it moved some heavy elements' by next to nothing, and Bi's in Bi₂Se₃ by over half.", "The line was fitted to shifts from −1.47 to +2.45 mm/s, so one outside that range may be further off."], "values": {"sites": {"Au": {"isomer_shift_mm_per_s": null, "quadrupole_splitting_mm_per_s": 2.47, "Vzz_1e21_V_per_m2": 22.7, "asymmetry": 0.38, "Vzz_axis": "at 86° to its shortest bond (to Sn)"}}}, "structure": {"cell": {"a": 11.304, "b": 4.852, "c": 9.102, "beta": 113.66}, "sites": [["Ca", "2a", 0, 0, 0], ["Ca", "4i", 0.3205, 0, 0.3588], ["Au", "4i", 0.4065, 0, 0.7288], ["Sn", "4i", 0.0202, 0, 0.3517], ["Sn", "4i", 0.2714, 0, 0.9214]], "relaxed_in": "r²SCAN", "starting_structure": "a calculated one from the Alexandria database"}, "ground_state": {"method": "r²SCAN", "program": "dft", "energy_above_hull_meV_per_atom": 86, "magnetic_order": "none"}, "notes_on_the_results": {"notes": ["The parameters are for atoms at rest. Velocities are for the γ ray of 77.3 keV. The splitting has the sign of eQVzz, for the ground level's tabulated quadrupole moment Q of +547 mb (Stone, IAEA, INDC(NDS)-0833, 2021).", "At Au the isomer shift comes out as +3.28 mm/s.", "By Löwdin's projections in the DFT code, Au's d orbitals hold 9.66 electrons, and dxy + dx²−y² − (dxz + dyz)/2 − dz² is −0.06, with z along the axis of Vzz. These counts move charge from anions to cations, so they compare only between sites with like neighbours, and to about 0.03 electron. A positive imbalance makes Vzz more positive, but uneven p orbitals, which aren't counted, often outweigh it.", "The isomer shift is against a source in Pt, from the density at the nucleus by a straight line that is fitted to the measured shifts of 12 sites. It misses those by nearly a fifth of their range, so the shift isn't given as a value."]}, "run_times": {"this_property": ["r²SCAN single point with electric field gradients (9 atoms, 1,944 k-points): 43 s on 16 vCPUs (Intel Xeon).", "r²SCAN single point with electric field gradients on a coarser k-mesh as a check (9 atoms, 810 k-points): 62 s on 4 vCPUs (Intel Xeon).", "r²SCAN single point (9 atoms, 432 k-points): 20 s on 16 vCPUs (AMD EPYC).", "Together these used 21 vCPU-minutes."]}}